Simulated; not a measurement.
{"formula": "PrNdS2F2", "space_group": "P4mm", "property": "effective masses", "method": {"name": "r²SCAN without spin–orbit coupling or phonons, as the bare bands' conductivity masses, averaged over each edge's carriers at 300 K", "program": "Our DFT code and BoltzTraP2 26.3.1", "known_error": "We have no test with 4f electrons in the core, and in our tests against HSE06 with spin–orbit coupling, r²SCAN's mean masses were 8% off for the electrons of 12 semiconductors and 13% off for the holes of nine, which were mostly too light."}, "notes": ["A carrier's mass is the harmonic mean over directions.", "The distance to the next band is the least at one k-point, among the states within 0.1 eV of the edge.", "Real 4f levels, which are left out, can lie within the gap, and then take the place of a band edge.", "Spin–orbit coupling splits a degenerate valence top, and can make the holes' density-of-states mass lighter.", "The remaining notes are on the crystal's structure and ground state.", "Pr and Nd are calculated as trivalent, with their 4f electrons held in the core, so those moments and levels are left out. Their PAW files are pslibrary's, regenerated with an added f projector that was set by agreement with VASP.", "Pr's filled 4f level can really lie above the anions' bands, and narrow the gap greatly.", "The gap in r²SCAN is typically 20 to 30% too narrow, by our tests."], "values": {"electron_mass_mₑ": 0.4, "electron_masses_by_direction_mₑ": {"in the ab plane": 0.31, "along c": 0.93}, "electron_density_of_states_mass_mₑ": 0.45, "effective_density_of_conduction_states_at_300_K_per_cm3": 7.5e+18, "conduction_bottom_at": "Γ", "distance_to_the_next_conduction_band_eV": 1.64, "hole_mass_mₑ": 0.68, "hole_masses_by_direction_mₑ": {"in the ab plane": 0.47, "along c": 5.3}, "hole_density_of_states_mass_mₑ": 2.0, "effective_density_of_valence_states_at_300_K_per_cm3": 7.1e+19, "valence_top_at": "Γ", "distance_to_the_next_valence_band_eV": 0.0}, "structure": {"cell": {"a": 3.967, "c": 6.952}, "sites": [["Pr", "1a", 0, 0, 0], ["Nd", "1b", 0.5, 0.5, 0.4566], ["S", "1a", 0, 0, 0.5778], ["S", "1b", 0.5, 0.5, 0.8759], ["F", "2c", 0.5, 0, 0.2299]], "relaxed_in": "r²SCAN", "starting_structure": "a calculated one from the Open Quantum Materials Database"}, "ground_state": {"method": "r²SCAN", "program": "our DFT code", "energy_above_hull_meV_per_atom": 1, "magnetic_order_without_4f_moments": "none"}, "notes_on_the_results": {"notes": ["Two bands meet at the valence top, to within 5 meV."]}, "run_times": {"this_property": ["Our DFT code, r²SCAN single point with band energies, 7 runs (6 atoms, 96 k-points): from 10 s (bands at 1 k-point) to 31 s (bands at 320 k-points) on 4 vCPUs (Intel Xeon), summing to 2.4 min.", "BoltzTraP2, band interpolation and Boltzmann transport (6 atoms, 4 bands, 663 irreducible k-points): 31 s on 4 vCPUs (AMD EPYC).", "Together these used 12 vCPU-minutes."]}}